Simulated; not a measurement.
{"material": "amorphous Ge₃₄Sb₂₀Te₃₀S₁₆", "family": "selector and phase-change alloys", "design": {"base": "Ge", "second": "Te", "second_percent": 30, "third": "Sb", "third_percent": 20, "fourth": "S", "fourth_percent": 16}, "nominal_atomic_percent": {"Ge": 34.0, "S": 16.0, "Sb": 20.0, "Te": 30.0}, "method": "One cell of this glass, which learned potentials quenched from the melt and DFT then relaxed. One cell's values scatter about the glass's. The melts were cooled under a load, which was chosen to bring six trial glasses near their measured densities. So fast a quench leaves more disorder than a real glass has, and the composition may really crystallise or unmix. VASP then calculated the cells in r²SCAN+rVV10 at one k-point, without spin. A cell counts as relaxed if no force is over 0.15 eV/Å. A learned potential proposes how the ions follow a strain or a field, and directions in which it slides are pinned. That can leave one cell's modulus a fifth too high. The moduli are Voigt's averages, an upper bound. Neighbours are counted within 0.4 Å of the sum of their covalent radii but not across four-membered rings, and their means are over the atoms. The mean bond length averages each kind of bond's median. The formation energy is from the elements' crystals and molecules, whose runs had their own cutoff and k-meshes, with no correction. The electrons' responses are plain r²SCAN's. The spectrum is of independent electrons on a finer mesh, with the empty bands raised by HSE06's shift. Tauc's line is fitted where α is 100,000 to 400,000 per cm. The index is at 1550 nm, from that spectrum alone. The index leaves out the defects' absorption, below the Tauc gap or under 0.25 eV in r²SCAN. A nearly gapless cell's index can be a fifth from the others'.", "check_against_measurements": {"summary": "Against measurements on chalcogenide films and glasses, this method's mean error, and its root-mean-square error in a change, were: density 3% low and 4% (32 cases, and 1 with no value); Young's modulus 14% low and 20% (32 cases); index 7% high and 11% (18 cases); dielectric constant κ 4% high and 24% (8 cases, and 2 with no value); Tauc gap 22% low and 29% (27 cases). Over amorphous materials of all sorts, they were 1% high and 2% for 50 bond lengths, and 1% high and 13% for 53 coordination numbers. Between like materials the Tauc gap did no better than predicting no change. There were too few cases to judge dielectric constant κ. No formation energy or thermal conductivity was compared.", "properties": {"density": {"bar": "met", "least_change_taken_as_resolved": "10%"}, "Young's modulus": {"bar": "missed, with an error in a change of 20%, against a bar of 13% and 44% for predicting no change", "least_change_taken_as_resolved": "22%"}, "refractive index": {"bar": "missed, with an error in a change of 11%, against a bar of 3.5% and 22% for predicting no change", "least_change_taken_as_resolved": "13%"}, "mean bond length": {"bar": "missed, with an error in a change of 2.7% among films, against a bar of 2% and 22% for predicting no change", "least_change_taken_as_resolved": "4%"}, "mean coordination number": {"bar": "missed, with an error in a change of 13% (15% among films), against a bar of 10% and 69% for predicting no change", "least_change_taken_as_resolved": "17%"}}, "failed": {"Tauc gap, between like materials": "an error in a change of 29%, against a bar of 9% and 24% for predicting no change"}}, "atoms_in_the_cell": {"Ge": 34, "S": 16, "Sb": 20, "Te": 30}, "density_g_per_cm3": 5.086, "youngs_modulus_gpa": 26.381, "mean_coordination": 2.98, "mean_bond_length_angstrom": 2.64, "formation_energy_ev_per_atom": -0.01, "bulk_modulus_gpa": 20.645, "shear_modulus_gpa": 10.249, "failures": [], "structure_from_the_learned_potential": {"cubic_cell_side_angstrom": 14.402, "positions_angstrom": {"Ge": [[2.238, 0.943, 6.695], [9.717, 11.244, 3.078], [13.668, 4.191, 3.618], [8.548, 5.751, 13.632], [6.601, 8.818, 2.9], [11.275, 7.5, 4.349], [8.17, 1.136, 9.169], [4.175, 11.657, 10.376], [1.692, 13.409, 5.202], [6.074, 8.655, 10.255], [8.997, 13.363, 8.464], [8.683, 3.762, 2.962], [6.265, 6.437, 2.176], [13.273, 10.853, 4.779], [4.185, 6.07, 0.836], [4.909, 12.169, 5.384], [4.633, 2.745, 3.885], [4.044, 5.374, 12.88], [6.534, 12.453, 10.409], [2.456, 7.736, 8.343], [12.234, 5.367, 7.015], [8.17, 14.16, 1.017], [7.042, 0.395, 11.405], [4.078, 10.187, 1.151], [2.638, 12.791, 8.84], [12.364, 5.594, 9.544], [2.748, 8.111, 0.728], [1.193, 0.39, 8.865], [11.176, 1.166, 12.229], [10.794, 6.56, 12.555], [5.794, 6.586, 11.614], [12.286, 4.681, 13.065], [12.379, 8.975, 10.671], [8.423, 0.257, 4.524]], "S": [[13.739, 7.318, 9.865], [7.626, 8.437, 4.91], [6.996, 12.732, 4.382], [14.1, 2.211, 2.595], [3.22, 5.923, 9.559], [7.06, 7.417, 13.323], [3.504, 11.442, 12.496], [3.534, 13.321, 3.888], [4.204, 9.591, 9.342], [13.431, 0.142, 9.096], [8.449, 5.848, 1.58], [4.581, 9.645, 3.384], [10.357, 6.228, 10.359], [7.225, 8.032, 8.422], [11.875, 8.518, 12.86], [7.193, 11.984, 8.289]], "Sb": [[10.27, 13.844, 2.606], [8.91, 10.926, 5.658], [1.327, 5.843, 3.991], [5.008, 4.285, 8.397], [0.9, 13.184, 12.815], [12.89, 12.173, 8.36], [9.733, 2.864, 6.208], [2.567, 14.252, 0.522], [4.699, 1.903, 10.12], [9.977, 9.625, 9.631], [0.364, 7.731, 1.97], [6.085, 12.478, 1.462], [4.833, 13.394, 13.337], [10.732, 12.358, 10.22], [7.701, 3.252, 12.871], [5.88, 9.143, 6.636], [1.899, 11.681, 1.858], [8.034, 10.332, 1.189], [0.648, 2.361, 0.334], [1.665, 5.662, 11.76]], "Te": [[1.174, 9.651, 3.984], [9.705, 5.696, 6.462], [13.883, 13.382, 3.878], [7.104, 2.188, 1.304], [4.776, 2.864, 12.882], [13.164, 3.496, 10.93], [10.712, 2.977, 14.247], [11.043, 9.44, 7.034], [9.167, 13.74, 13.029], [6.414, 4.822, 4.325], [7.243, 4.878, 10.251], [13.681, 7.248, 5.8], [11.887, 9.823, 2.63], [11.637, 5.445, 2.587], [6.956, 2.252, 7.032], [2.295, 8.295, 12.542], [14.27, 10.791, 10.436], [0.034, 5.309, 14.381], [10.443, 2.354, 8.919], [7.273, 10.387, 11.834], [3.976, 7.12, 6.185], [13.018, 3.076, 5.98], [2.878, 3.366, 5.99], [1.803, 11.314, 6.861], [1.949, 1.992, 10.744], [13.122, 0.272, 13.973], [10.295, 13.504, 6.198], [14.38, 10.977, 14.31], [4.47, 14.22, 7.533], [3.0, 4.064, 2.051]]}}, "structure_relaxed_by_dft": {"cubic_cell_side_angstrom": 14.453, "positions_angstrom": {"Ge": [[2.341, 0.961, 6.774], [9.7, 11.223, 3.067], [13.676, 4.074, 3.469], [8.512, 5.701, 13.795], [6.558, 8.809, 2.996], [11.182, 7.459, 4.236], [8.313, 1.151, 9.341], [4.227, 11.69, 10.394], [1.748, 13.536, 5.242], [6.104, 8.599, 10.342], [9.092, 13.403, 8.55], [8.559, 3.699, 3.062], [6.172, 6.424, 2.292], [13.241, 10.914, 4.722], [4.138, 6.061, 0.891], [4.966, 12.316, 5.43], [4.509, 2.695, 3.936], [3.965, 5.41, 12.959], [6.581, 12.478, 10.456], [2.503, 7.833, 8.477], [12.292, 5.274, 6.902], [8.19, 14.058, 0.975], [7.068, 0.434, 11.519], [4.026, 10.231, 1.207], [2.719, 12.82, 8.805], [12.427, 5.613, 9.419], [2.721, 8.118, 0.8], [1.282, 0.383, 8.934], [11.241, 1.321, 12.142], [10.752, 7.127, 12.463], [5.783, 6.616, 11.811], [12.05, 4.968, 13.047], [12.743, 9.001, 10.479], [8.437, 0.28, 4.465]], "S": [[13.906, 7.31, 9.467], [7.593, 8.469, 5.009], [7.028, 12.851, 4.326], [14.203, 2.134, 2.421], [3.296, 6.004, 9.655], [6.86, 7.362, 13.655], [3.545, 11.503, 12.538], [3.603, 13.527, 3.946], [4.24, 9.566, 9.47], [13.561, 0.139, 9.183], [8.308, 5.76, 1.743], [4.594, 9.751, 3.447], [10.496, 6.369, 10.239], [7.143, 7.888, 8.465], [12.673, 8.481, 12.633], [7.275, 12.038, 8.319]], "Sb": [[10.285, 13.804, 2.567], [8.909, 11.01, 5.672], [1.228, 5.793, 3.945], [5.11, 4.494, 8.588], [0.959, 13.184, 12.879], [13.021, 12.292, 8.248], [9.763, 2.786, 6.277], [2.616, 14.343, 0.557], [4.684, 2.095, 10.286], [10.221, 9.623, 9.658], [0.312, 7.673, 1.942], [6.075, 12.338, 1.39], [4.854, 13.466, 13.355], [10.936, 12.369, 10.221], [7.56, 3.129, 13.195], [5.836, 9.164, 6.755], [1.902, 11.781, 1.965], [8.055, 10.192, 1.206], [0.654, 2.3, 0.106], [1.537, 5.735, 11.905]], "Te": [[1.104, 9.707, 3.947], [9.739, 5.641, 6.438], [13.93, 13.533, 4.015], [6.994, 1.978, 1.44], [4.634, 2.872, 13.063], [13.229, 3.685, 11.055], [10.694, 2.982, 14.206], [11.116, 9.572, 6.961], [9.233, 13.845, 13.001], [6.269, 4.774, 4.405], [7.314, 4.89, 10.513], [13.592, 7.241, 5.654], [11.862, 9.817, 2.561], [11.581, 5.326, 2.549], [7.054, 2.226, 7.235], [2.287, 8.347, 12.649], [0.082, 10.888, 10.225], [14.35, 5.366, 14.387], [10.602, 2.354, 8.979], [7.323, 10.361, 11.857], [3.857, 7.261, 6.167], [13.093, 2.976, 5.858], [2.911, 3.404, 6.129], [1.915, 11.341, 6.793], [1.906, 2.084, 10.771], [13.134, 0.245, 13.902], [10.322, 13.579, 6.228], [0.036, 11.036, 14.41], [4.599, 14.281, 7.586], [2.932, 4.01, 2.038]]}}, "run_times": ["melt and quench on a learned NEP in LAMMPS, and an anneal on PET-MAD-S 1.6, 6 runs (100 atoms): 1,198 to 1,235 s each on 4 vCPUs (AMD EPYC).", "r²SCAN+rVV10 relaxation in VASP, 6 runs (100 atoms): 806 to 2,701 s each on 16 vCPUs (AMD EPYC, Intel Xeon).", "r²SCAN response to a field in VASP, 2 runs (100 atoms): 3,920 to 4,290 s each on 16 vCPUs (AMD EPYC).", "r²SCAN+rVV10 force constants in VASP, 2 runs (100 atoms): 721 to 986 s each on 16 vCPUs (AMD EPYC).", "r²SCAN+rVV10 elastic constants in VASP, 6 runs (100 atoms): 1,183 to 1,726 s each on 16 vCPUs (AMD EPYC).", "HSE06 levels in VASP, 4 runs (100 atoms): 184 to 265 s each on 16 vCPUs (AMD EPYC).", "r²SCAN optical spectrum in VASP, 4 runs (100 atoms): 748 to 874 s each on 16 vCPUs (AMD EPYC).", "r²SCAN response to a field in VASP, with no result, 2 runs: 172 to 7,608 s each on 16 vCPUs (AMD EPYC)."]}